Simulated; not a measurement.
{"formula": "Nb2O5", "space_group": "C2/m", "property": "Raman spectrum", "method": {"name": "harmonic modes at Γ, from force constants, Born charges and Raman tensors by perturbation theory in r²SCAN, with Placzek's formula for a powder's areas at 532 nm and 300 K, off resonance", "program": "The DFT code, with our own scripts for the modes, their symmetries and their areas", "known_error": "In our tests on 40 insulators, half of 110 measured Raman lines were met within 1.4%, and nine in ten within 7%; none of those crystals had an imaginary mode at Γ."}, "notes": ["Strongest means of largest area. Widths aren't calculated, and a narrow line may stand taller.", "A mode whose frequency is imaginary or zero has no Raman strength.", "Only a few kinds of bond are examined in naming a mode's motion, so it may also stretch others.", "A negative frequency is an imaginary one.", "Wavevectors q are in the reciprocal axes of the conventional cell.", "The remaining notes are on the crystal's structure and ground state.", "The gap in r²SCAN is typically 20 to 30% too narrow, by our tests."], "caution": "Some of these results are doubtful; see the notes after them.", "values": {"lines_allowed_by_symmetry": 84, "strongest_line_cm-1": null, "strongest_line_percent_of_area": null, "strongest_line_efficiency_1e-9_per_cm_per_sr": null, "total_efficiency_1e-9_per_cm_per_sr": null, "lines": [{"frequency_cm-1": -83, "symmetry": "Bg", "area_percent_of_strongest": null, "kinetic_energy_and_motion": "Nb 90%"}, {"frequency_cm-1": -73, "symmetry": "Bg", "area_percent_of_strongest": null, "kinetic_energy_and_motion": "Nb 96%"}, {"frequency_cm-1": 55, "symmetry": "Ag", "area_percent_of_strongest": null, "kinetic_energy_and_motion": "Nb 86%"}, {"frequency_cm-1": 63, "symmetry": "Bg", "area_percent_of_strongest": null, "kinetic_energy_and_motion": "Nb 75%, O 25%"}, {"frequency_cm-1": 72, "symmetry": "Bg", "area_percent_of_strongest": null, "kinetic_energy_and_motion": "Nb 79%, O 21%"}, {"frequency_cm-1": 73, "symmetry": "Ag", "area_percent_of_strongest": null, "kinetic_energy_and_motion": "Nb 80%, O 20%"}, {"frequency_cm-1": 80, "symmetry": "Ag", "area_percent_of_strongest": null, "kinetic_energy_and_motion": "O 76%, Nb 24%"}, {"frequency_cm-1": 89, "symmetry": "Ag", "area_percent_of_strongest": null, "kinetic_energy_and_motion": "Nb 79%, O 21%"}, {"frequency_cm-1": 94, "symmetry": "Ag", "area_percent_of_strongest": null, "kinetic_energy_and_motion": "Nb 72%, O 28%"}, {"frequency_cm-1": 106, "symmetry": "Bg", "area_percent_of_strongest": null, "kinetic_energy_and_motion": "Nb 71%, O 29%"}, {"frequency_cm-1": 111, "symmetry": "Ag", "area_percent_of_strongest": null, "kinetic_energy_and_motion": "Nb 50%, O 50%"}, {"frequency_cm-1": 113, "symmetry": "Bg", "area_percent_of_strongest": null, "kinetic_energy_and_motion": "Nb 78%, O 22%"}, {"frequency_cm-1": 124, "symmetry": "Bg", "area_percent_of_strongest": null, "kinetic_energy_and_motion": "Nb 86%"}, {"frequency_cm-1": 139, "symmetry": "Ag", "area_percent_of_strongest": null, "kinetic_energy_and_motion": "O 78%, Nb 22%"}, {"frequency_cm-1": 148, "symmetry": "Bg", "area_percent_of_strongest": null, "kinetic_energy_and_motion": "O 54%, Nb 46%"}, {"frequency_cm-1": 150, "symmetry": "Ag", "area_percent_of_strongest": null, "kinetic_energy_and_motion": "O 63%, Nb 37%"}, {"frequency_cm-1": 154, "symmetry": "Bg", "area_percent_of_strongest": null, "kinetic_energy_and_motion": "Nb 64%, O 36%"}, {"frequency_cm-1": 162, "symmetry": "Ag", "area_percent_of_strongest": null, "kinetic_energy_and_motion": "O 50%, Nb 50%"}, {"frequency_cm-1": 172, "symmetry": "Ag", "area_percent_of_strongest": null, "kinetic_energy_and_motion": "O 74%, Nb 26%"}, {"frequency_cm-1": 174, "symmetry": "Bg", "area_percent_of_strongest": null, "kinetic_energy_and_motion": "O 61%, Nb 39%"}, {"frequency_cm-1": 179, "symmetry": "Ag", "area_percent_of_strongest": null, "kinetic_energy_and_motion": "O 54%, Nb 46%"}, {"frequency_cm-1": 193, "symmetry": "Ag", "area_percent_of_strongest": null, "kinetic_energy_and_motion": "Nb 63%, O 37%"}, {"frequency_cm-1": 202, "symmetry": "Ag", "area_percent_of_strongest": null, "kinetic_energy_and_motion": "O 52%, Nb 48%"}, {"frequency_cm-1": 205, "symmetry": "Ag", "area_percent_of_strongest": null, "kinetic_energy_and_motion": "O 64%, Nb 36%"}, {"frequency_cm-1": 208, "symmetry": "Bg", "area_percent_of_strongest": null, "kinetic_energy_and_motion": "O 97%"}, {"frequency_cm-1": 215, "symmetry": "Ag", "area_percent_of_strongest": null, "kinetic_energy_and_motion": "O 67%, Nb 33%"}, {"frequency_cm-1": 219, "symmetry": "Bg", "area_percent_of_strongest": null, "kinetic_energy_and_motion": "O 98%"}, {"frequency_cm-1": 220, "symmetry": "Ag", "area_percent_of_strongest": null, "kinetic_energy_and_motion": "O 52%, Nb 48%"}, {"frequency_cm-1": 228, "symmetry": "Ag", "area_percent_of_strongest": null, "kinetic_energy_and_motion": "O 59%, Nb 41%"}, {"frequency_cm-1": 236, "symmetry": "Ag", "area_percent_of_strongest": null, "kinetic_energy_and_motion": "Nb 62%, O 38%"}, {"frequency_cm-1": 242, "symmetry": "Bg", "area_percent_of_strongest": null, "kinetic_energy_and_motion": "O 97%"}, {"frequency_cm-1": 248, "symmetry": "Bg", "area_percent_of_strongest": null, "kinetic_energy_and_motion": "O 89%"}, {"frequency_cm-1": 252, "symmetry": "Ag", "area_percent_of_strongest": null, "kinetic_energy_and_motion": "O 81%, Nb 19%"}, {"frequency_cm-1": 257, "symmetry": "Ag", "area_percent_of_strongest": null, "kinetic_energy_and_motion": "O 90%"}, {"frequency_cm-1": 258, "symmetry": "Ag", "area_percent_of_strongest": null, "kinetic_energy_and_motion": "O 80%, Nb 20%"}, {"frequency_cm-1": 260, "symmetry": "Bg", "area_percent_of_strongest": null, "kinetic_energy_and_motion": "O 92%"}, {"frequency_cm-1": 263, "symmetry": "Ag", "area_percent_of_strongest": null, "kinetic_energy_and_motion": "O 78%, Nb 22%"}, {"frequency_cm-1": 266, "symmetry": "Bg", "area_percent_of_strongest": null, "kinetic_energy_and_motion": "O 91%"}, {"frequency_cm-1": 268, "symmetry": "Ag", "area_percent_of_strongest": null, "kinetic_energy_and_motion": "O 77%, Nb 23%"}, {"frequency_cm-1": 269, "symmetry": "Bg", "area_percent_of_strongest": null, "kinetic_energy_and_motion": "O 94%"}, {"frequency_cm-1": 273, "symmetry": "Bg", "area_percent_of_strongest": null, "kinetic_energy_and_motion": "O 96%"}, {"frequency_cm-1": 275, "symmetry": "Ag", "area_percent_of_strongest": null, "kinetic_energy_and_motion": "O 79%, Nb 21%"}, {"frequency_cm-1": 276, "symmetry": "Bg", "area_percent_of_strongest": null, "kinetic_energy_and_motion": "O 97%"}, {"frequency_cm-1": 280, "symmetry": "Ag", "area_percent_of_strongest": null, "kinetic_energy_and_motion": "O 75%, Nb 25%"}, {"frequency_cm-1": 290, "symmetry": "Bg", "area_percent_of_strongest": null, "kinetic_energy_and_motion": "O 97%"}, {"frequency_cm-1": 292, "symmetry": "Ag", "area_percent_of_strongest": null, "kinetic_energy_and_motion": "O 69%, Nb 31%"}, {"frequency_cm-1": 293, "symmetry": "Ag", "area_percent_of_strongest": null, "kinetic_energy_and_motion": "O 58%, Nb 42%"}, {"frequency_cm-1": 297, "symmetry": "Ag", "area_percent_of_strongest": null, "kinetic_energy_and_motion": "O 73%, Nb 27%"}, {"frequency_cm-1": 310, "symmetry": "Ag", "area_percent_of_strongest": null, "kinetic_energy_and_motion": "O 79%, Nb 21%"}, {"frequency_cm-1": 319, "symmetry": "Ag", "area_percent_of_strongest": null, "kinetic_energy_and_motion": "O 74%, Nb 26%"}, {"frequency_cm-1": 336, "symmetry": "Ag", "area_percent_of_strongest": null, "kinetic_energy_and_motion": "O 90%"}, {"frequency_cm-1": 343, "symmetry": "Ag", "area_percent_of_strongest": null, "kinetic_energy_and_motion": "O 91%"}, {"frequency_cm-1": 357, "symmetry": "Ag", "area_percent_of_strongest": null, "kinetic_energy_and_motion": "O 83%, Nb 17%"}, {"frequency_cm-1": 369, "symmetry": "Ag", "area_percent_of_strongest": null, "kinetic_energy_and_motion": "O 79%, Nb 21%"}, {"frequency_cm-1": 377, "symmetry": "Ag", "area_percent_of_strongest": null, "kinetic_energy_and_motion": "O 81%, Nb 19%"}, {"frequency_cm-1": 408, "symmetry": "Ag", "area_percent_of_strongest": null, "kinetic_energy_and_motion": "O 86%"}, {"frequency_cm-1": 415, "symmetry": "Ag", "area_percent_of_strongest": null, "kinetic_energy_and_motion": "O 65%, Nb 35%"}, {"frequency_cm-1": 430, "symmetry": "Ag", "area_percent_of_strongest": null, "kinetic_energy_and_motion": "O 53%, Nb 47%"}, {"frequency_cm-1": 446, "symmetry": "Bg", "area_percent_of_strongest": null, "kinetic_energy_and_motion": "O 100%; stretches Nb–O"}, {"frequency_cm-1": 447, "symmetry": "Ag", "area_percent_of_strongest": null, "kinetic_energy_and_motion": "Nb 50%, O 50%"}, {"frequency_cm-1": 450, "symmetry": "Ag", "area_percent_of_strongest": null, "kinetic_energy_and_motion": "O 89%"}, {"frequency_cm-1": 452, "symmetry": "Bg", "area_percent_of_strongest": null, "kinetic_energy_and_motion": "O 100%; stretches Nb–O"}, {"frequency_cm-1": 457, "symmetry": "Ag", "area_percent_of_strongest": null, "kinetic_energy_and_motion": "O 79%, Nb 21%"}, {"frequency_cm-1": 464, "symmetry": "Bg", "area_percent_of_strongest": null, "kinetic_energy_and_motion": "O 94%; stretches Nb–O"}, {"frequency_cm-1": 473, "symmetry": "Ag", "area_percent_of_strongest": null, "kinetic_energy_and_motion": "O 84%, Nb 16%"}, {"frequency_cm-1": 477, "symmetry": "Ag", "area_percent_of_strongest": null, "kinetic_energy_and_motion": "O 82%, Nb 18%"}, {"frequency_cm-1": 484, "symmetry": "Ag", "area_percent_of_strongest": null, "kinetic_energy_and_motion": "O 89%"}, {"frequency_cm-1": 495, "symmetry": "Bg", "area_percent_of_strongest": null, "kinetic_energy_and_motion": "O 92%; stretches Nb–O"}, {"frequency_cm-1": 541, "symmetry": "Bg", "area_percent_of_strongest": null, "kinetic_energy_and_motion": "O 96%; stretches Nb–O"}, {"frequency_cm-1": 554, "symmetry": "Ag", "area_percent_of_strongest": null, "kinetic_energy_and_motion": "O 97%; stretches Nb–O"}, {"frequency_cm-1": 601, "symmetry": "Bg", "area_percent_of_strongest": null, "kinetic_energy_and_motion": "O 98%; stretches Nb–O"}, {"frequency_cm-1": 610, "symmetry": "Bg", "area_percent_of_strongest": null, "kinetic_energy_and_motion": "O 98%; stretches Nb–O"}, {"frequency_cm-1": 655, "symmetry": "Ag", "area_percent_of_strongest": null, "kinetic_energy_and_motion": "O 89%; stretches Nb–O"}, {"frequency_cm-1": 662, "symmetry": "Bg", "area_percent_of_strongest": null, "kinetic_energy_and_motion": "O 97%; stretches Nb–O"}, {"frequency_cm-1": 683, "symmetry": "Ag", "area_percent_of_strongest": null, "kinetic_energy_and_motion": "O 89%; stretches Nb–O"}, {"frequency_cm-1": 755, "symmetry": "Ag", "area_percent_of_strongest": null, "kinetic_energy_and_motion": "O 87%; stretches Nb–O"}, {"frequency_cm-1": 786, "symmetry": "Ag", "area_percent_of_strongest": null, "kinetic_energy_and_motion": "O 85%, Nb 15%; stretches Nb–O"}, {"frequency_cm-1": 821, "symmetry": "Ag", "area_percent_of_strongest": null, "kinetic_energy_and_motion": "O 94%; stretches Nb–O"}, {"frequency_cm-1": 887, "symmetry": "Ag", "area_percent_of_strongest": null, "kinetic_energy_and_motion": "O 93%; stretches Nb–O"}, {"frequency_cm-1": 937, "symmetry": "Ag", "area_percent_of_strongest": null, "kinetic_energy_and_motion": "O 94%; stretches Nb–O"}, {"frequency_cm-1": 996, "symmetry": "Ag", "area_percent_of_strongest": null, "kinetic_energy_and_motion": "O 91%; stretches Nb–O"}, {"frequency_cm-1": 1000, "symmetry": "Ag", "area_percent_of_strongest": null, "kinetic_energy_and_motion": "O 88%; stretches Nb–O"}, {"frequency_cm-1": 1011, "symmetry": "Ag", "area_percent_of_strongest": null, "kinetic_energy_and_motion": "O 90%; stretches Nb–O"}, {"frequency_cm-1": 1014, "symmetry": "Ag", "area_percent_of_strongest": null, "kinetic_energy_and_motion": "O 93%; stretches Nb–O"}], "optical_modes_by_where_symmetry_allows_them": {"Raman": "56Ag + 28Bg", "infrared": "27Au + 54Bu"}, "mean_electronic_permittivity": 4.88}, "structure": {"cell": {"a": 28.752, "b": 3.8, "c": 17.712, "beta": 125.08}, "sites": [["Nb", "4i", 0.0203, 0, 0.3707], ["Nb", "4i", 0.0613, 0, 0.1015], ["Nb", "4i", 0.0751, 0, 0.9024], ["Nb", "4i", 0.1122, 0, 0.6332], ["Nb", "4i", 0.1548, 0, 0.3714], ["Nb", "4i", 0.2079, 0, 0.9021], ["Nb", "4i", 0.2476, 0, 0.6325], ["Nb", "4i", 0.3417, 0, 0.8994], ["O", "4i", 0.015, 0, 0.9403], ["O", "4i", 0.0246, 0, 0.7828], ["O", "4i", 0.0522, 0, 0.6481], ["O", "4i", 0.0652, 0, 0.5004], ["O", "4i", 0.0919, 0, 0.3687], ["O", "4i", 0.102, 0, 0.2238], ["O", "4i", 0.1298, 0, 0.0742], ["O", "4i", 0.1447, 0, 0.9132], ["O", "4i", 0.1689, 0, 0.7802], ["O", "4i", 0.1875, 0, 0.6371], ["O", "4i", 0.2082, 0, 0.5012], ["O", "4i", 0.23, 0, 0.3581], ["O", "4i", 0.2734, 0, 0.0615], ["O", "4i", 0.2855, 0, 0.9148], ["O", "4i", 0.3041, 0, 0.7764], ["O", "4i", 0.3311, 0, 0.6404], ["O", "4i", 0.3764, 0, 0.3557], ["O", "4i", 0.4114, 0, 0.0551], ["O", "4i", 0.4255, 0, 0.9113], ["O", "4i", 0.4808, 0, 0.6472]], "relaxed_in": "r²SCAN", "starting_structure": "a calculated one from the Materials Project"}, "ground_state": {"method": "r²SCAN", "program": "dft", "energy_above_hull_meV_per_atom": 0, "magnetic_order": "none"}, "notes_on_the_results": {"notes": ["By the unsettled areas, the line of largest area above 50 cm⁻¹, at 1000 cm⁻¹ and of symmetry Ag, has an efficiency of 282 × 10⁻⁹ per cm and steradian, and 9% of the area of all the lines above 50 cm⁻¹. Together, they have 2967 × 10⁻⁹ per cm and steradian.", "The line at 996 cm⁻¹ is 83% as strong as the strongest, so a small error could make them change places.", "No strongest line or area counts as a value, since the structure is unstable as calculated.", "In the vibration at 1000 cm⁻¹, with the largest move of an atom taken as 0.1 Å, the first-order changes of length include −0.05 to +0.11 Å for Nb–O (1.75 to 2.09 Å long, and changing most at 1.77).", "For the three strongest lines by the unsettled areas, the sites with at least 15% of the kinetic energy are: O9 (30%) and O2 (27%) in the Ag line at 1000 cm⁻¹; O14 (25%) and O10 (24%) in the Ag line at 996 cm⁻¹; O12 (51%) and O16 (43%) in the Bg line at 610 cm⁻¹. An element's sites are numbered in the structure's order.", "With a least direct gap of only 2.58 eV in r²SCAN, the Raman strengths are rough, and in our test a gap of 1.2 eV gave ZnO the wrong strongest line. They grow fast as a gap narrows, so any error in the gap shows in them, and a laser of 2.33 eV that is near the real gap, or above it, gives other strengths, by resonance.", "An imaginary frequency means that in r²SCAN the crystal would distort along that vibration. Moving the atoms along the vibration at 83i cm⁻¹ would lower the space group to P-1.", "An imaginary mode, Au at 83i cm⁻¹, isn't Raman-active, and so isn't among the lines.", "Its harmonic spectrum, by frozen waves, has a mode of 83i cm⁻¹ at q = (0, 0, 1/2), so the crystal may distort at 0 K, and all of this is for the undistorted structure."]}, "run_times": {"this_property": ["r²SCAN DFPT Γ-point phonons, permittivity and Born charges with their ground state (56 atoms, 40 k-points, further k-points of its own for the field's response): 7.0 min on 16 vCPUs (AMD EPYC).", "r²SCAN DFPT Raman tensors and χ⁽²⁾ with their ground state (56 atoms, 20 k-points, 40-point k-mesh for the density and further k-points of its own for the field's response): 12 min on 16 vCPUs (AMD EPYC).", "Together these used 5.0 vCPU-hours."]}}